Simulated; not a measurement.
{"formula": "MgHf2Co3", "space_group": "P4/mmm", "property": "plasma frequency and Fermi velocity", "method": {"name": "r²SCAN", "program": "The DFT code and BoltzTraP2 26.3.1", "known_error": "In our tests on 28 metals, its plasma frequencies missed the measured ones by 13% in the median and were mostly too high, most of all in the magnets Fe and FeSn, at 1.7 and 2.6 times the measured."}, "notes": ["BoltzTraP2 interpolated the bands from 720 irreducible k-points. The sums over the Fermi surface are at 300 K, without spin–orbit coupling. The plasma frequency is Drude's, unscreened. All electrons are taken to have one mean free path λ, which isn't calculated. Correlations that make electrons heavier are left out.", "These are the figures of the magnetic order that is given, and can change much with that order.", "The remaining notes are on the crystal's structure and ground state.", "r²SCAN puts the magnetic metals Cr, Fe and Co too low in energy beside many of their compounds, so one that has been made can seem unstable, most of all where that element is among its competing phases.", "r²SCAN can give a metal moments that are too large, or that the real one lacks, and can choose the wrong order."], "values": {"plasma_frequency_eV": 3.31, "rms_fermi_velocity_1e5_m_per_s": 3.61, "resistivity_times_mean_free_path_1e-16_ohm_m2": 20.0, "lowest_plasma_frequency_eV": 1.88, "highest_plasma_frequency_eV": 3.83, "resistivity_times_mean_free_path_along_best_axis_1e-16_ohm_m2": 15.1, "resistivity_times_mean_free_path_along_worst_axis_1e-16_ohm_m2": 56.7}, "structure": {"cell": {"a": 3.154, "c": 9.293}, "sites": [["Mg", "1a", 0, 0, 0], ["Hf", "2g", 0, 0, 0.3265], ["Co", "1d", 0.5, 0.5, 0.5], ["Co", "2h", 0.5, 0.5, 0.1739]], "relaxed_in": "r²SCAN", "starting_structure": "a calculated one from the Alexandria database"}, "ground_state": {"method": "r²SCAN", "program": "dft", "energy_above_hull_meV_per_atom": 52, "magnetic_order": "antiferromagnetic"}, "notes_on_the_results": {"notes": ["The plasma frequency is 3.83 eV in the ab plane and 1.88 along c, with a root mean square of 3.31. On their own k-mesh, these sums have 0.49 states per eV and atom at the Fermi level.", "The resistivity times λ is 15.1 × 10⁻¹⁶ Ω m² in the ab plane and 56.7 along c, with a harmonic mean of 20.0."]}, "run_times": {"this_property": ["r²SCAN single point with band energies, 8 runs (12 atoms, 484 k-points, spin-polarised): from 28 s (bands at 63 k-points) to 74 s (bands at 320 k-points) on 16 vCPUs, summing to 7.0 min.", "BoltzTraP2, band interpolation and Boltzmann transport, 4 runs (12 atoms, 12 bands): from 4 s (306 irreducible k-points) to 10 s (720 irreducible k-points) on 4 vCPUs (AMD EPYC), summing to 24 s.", "Together these used 1.9 vCPU-hours."]}}